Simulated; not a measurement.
{"formula": "Ca2YAu2", "space_group": "P4/mbm", "property": "relaxed structure and formation energy", "method": {"name": "r²SCAN", "program": "our DFT code", "known_error": "On alloys and other crystals with few anions or none in our tests, it missed measured formation enthalpies by 0.05 eV per atom and volumes by 1.5% on average. Its competing phases and elements may have used any of our builds. Put on one zero, their energies agreed within 0.13 meV per atom in nine of ten, but about one magnetic run in fifty ended in another state."}, "notes": ["A learned potential took the relaxation's first steps, and DFT finished it. No distortion of lower symmetry was looked for, except any that an order of spins or orbitals brings, so the crystal may be unstable against one.", "The values with spin–orbit coupling rest on a further run, with no atom moved. All the others leave it out. In our tests on six compounds, our DFT code and VASP differed by 0.01 eV per atom on average in the coupling's effect on the formation energy.", "The hull is built from a list of measured and predicted phases of these elements, in the same method. Most of those were relaxed by a learned potential and then loosely by DFT, which in a few left the potential's cell as it was.", "In our tests the cohesive energies of 22 transition metals missed by 0.4 eV per atom on average, and a compound carries its elements' errors in proportion.", "The states at the Fermi level are averaged over about 0.1 eV.", "The formation energy is relative to fcc Ca, hcp Y (ferromagnetic in r²SCAN, unlike the real metal; the moments lower that metal by about 40 meV per Y atom) and fcc Au.", "Our list of phases has no other structure of this formula, so none was compared."], "values": {"formation_energy_eV_per_atom": -0.721, "energy_above_hull_meV_per_atom": 50, "cohesive_energy_eV_per_atom": 3.75, "band_gap_eV": 0.0, "states_at_fermi_level_per_eV_per_atom": 0.57, "unenhanced_sommerfeld_coefficient_mJ_per_K2_per_mol_of_atoms": 1.35, "density_g_per_cm3": 7.07, "volume_Å3_per_atom": 26.43, "magnetic_order": "none", "formation_energy_with_spin_orbit_eV_per_atom": -0.736, "band_gap_with_spin_orbit_eV": 0.0, "states_at_fermi_level_with_spin_orbit_per_eV_per_atom": 0.58, "dimensions_of_bonding": 3, "is_polar": false, "nearest_neighbours_Å": {"Au–Au": 2.95, "Y–Au": 3.02, "Ca–Au": 3.12}, "neighbours": {"Ca": "6 Au (2 at 3.12 and 4 at 3.20 Å), 1 Ca at 3.60 Å and 4 Y at 3.64 Å", "Y": "4 Au at 3.02 Å and 8 Ca at 3.64 Å [distorted cuboctahedron]", "Au": "1 Au at 2.95 Å, 2 Y at 3.02 Å and 6 Ca (2 at 3.12 and 4 at 3.20 Å)"}, "lowest_mixture_of_other_formulas": [{"formula": "YAu", "space_group": "Cmcm", "share_of_atoms": 0.4, "formation_energy_eV_per_atom": -0.957, "structure_is_from": "the Materials Project"}, {"formula": "Ca5Au3", "space_group": "I4/mcm", "share_of_atoms": 0.32, "formation_energy_eV_per_atom": -0.71, "structure_is_from": "the Materials Project"}, {"formula": "Ca5Au2", "space_group": "C2/c", "share_of_atoms": 0.28, "formation_energy_eV_per_atom": -0.573, "structure_is_from": "the Materials Project"}], "energy_above_that_mixture_meV_per_atom": 50}, "structure": {"cell": {"a": 7.76, "c": 4.39}, "sites": [["Ca", "4g", 0.1639, 0.6639, 0], ["Y", "2b", 0, 0, 0.5], ["Au", "4h", 0.3654, 0.8654, 0.5]], "relaxed_in": "r²SCAN", "before_relaxation": {"source": "a calculated one from the Alexandria database", "space_group": "P4/mbm", "cell": {"a": 7.849, "c": 4.363}, "sites": [["Ca", "4g", 0.1629, 0.6629, 0], ["Y", "2b", 0, 0, 0.5], ["Au", "4h", 0.3634, 0.8634, 0.5]]}}, "notes_on_the_results": {"notes": ["No lower state came from starting with parallel or opposed spins."]}, "run_times": {"relaxation_and_ground_state": ["The learned potential PET-MAD, first guess at the structure, which DFT may not use (10 atoms): 18 s on 4 vCPUs (AMD EPYC).", "Our DFT code, r²SCAN single point, 7 runs (10 atoms): from 10 s (128 k-points, light settings) to 20 s (350 k-points) on 4 vCPUs (AMD EPYC), summing to 1.9 min.", "Our DFT code, r²SCAN single point, 3 runs (20 atoms, 64 k-points, spin-polarised, light settings): 16 to 17 s each on 16 vCPUs (AMD EPYC), summing to 49 s.", "Our DFT code, r²SCAN relaxation (10 atoms, 160 k-points, 5 steps): 14 s on 16 vCPUs (AMD EPYC).", "Our DFT code, r²SCAN single point with band energies (10 atoms, 160 k-points, bands at 108 k-points): 10 s on 16 vCPUs (AMD EPYC).", "Our DFT code, r²SCAN single point with density of states (10 atoms, 64 k-points, 512-point k-mesh for the density of states): 21 s on 4 vCPUs (AMD EPYC).", "Our DFT code, r²SCAN+SOC single point with density of states (10 atoms, 64 k-points, 512-point k-mesh for the density of states): 24 s on 16 vCPUs (AMD EPYC).", "Together these used 36 vCPU-minutes."]}}